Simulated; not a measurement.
{"formula": "C3H6S4", "space_group": "P2_1/c", "property": "orbital make-up of the electronic states", "method": {"name": "r²SCAN+rVV10, with Löwdin's projections of the states", "program": "our DFT code", "known_error": "In our tests on 61 crystals, our DFT code and VASP agreed within 0.05 eV on a centre and 1 point on a share nine times in ten, but another choice of orbitals often changes a share by 10 to 60% of itself, and typically moves a centre by 0.1 eV, or by 0.3 for an early metal's d and 0.7 for a metal's p."}, "notes": ["Our DFT code projects the states on free atoms' orbitals, made orthogonal by Löwdin's method, and our own script averages over energy, so counts and shares are approximate.", "A shell's centre is the mean energy of the middle 80% of its filled states, over all its element's atoms, and its marks are the means around their 10% and 90% points. Its count includes its share of the bonds, so a formally empty shell has one too.", "Energies are from the valence-band top, and states are counted down to −12 eV, or −17 for C 2p and S 3p. A shell may have gaps between its marks, so its centre is a mean and needn't be a level. Weight in a distant band can pull a mark far out, and the centre too.", "The shares of the highest filled and the lowest empty state are means over any states that are degenerate with them. Those within 0.3 eV can differ, since a flatter band nearby can outweigh that state.", "The rest of the states lies in shells that aren't named, such as most elements' outer s, or in no orbital, as between the atoms.", "The remaining notes are on the crystal's structure and ground state.", "In a crystal of molecules, the gap in r²SCAN+rVV10 was typically 35 to 45% narrower than by G₀W₀ in our tests."], "structure": {"cell": {"a": 10.93, "b": 5.143, "c": 13.611, "beta": 125.39}, "sites": [["C", "4e", 0.0697, 0.2112, 0.4099], ["C", "4e", 0.2841, 0.0199, 0.6416], ["C", "4e", 0.4167, 0.736, 0.0443], ["H", "4e", -0.0041, 0.1247, 0.8591], ["H", "4e", 0.0042, 0.033, 0.387], ["H", "4e", 0.2251, 0.6634, 0.1018], ["H", "4e", 0.3176, 0.0284, 0.7342], ["H", "4e", 0.4044, 0.5774, 0.5764], ["H", "4e", 0.514, 0.7428, 0.0407], ["S", "4e", 0.1602, 0.2055, 0.0656], ["S", "4e", 0.1889, 0.1694, 0.3569], ["S", "4e", 0.2437, 0.7125, 0.8892], ["S", "4e", 0.4536, 0.0231, 0.6457]], "relaxed_in": "r²SCAN+rVV10", "starting_structure": "a measured one from the Crystallography Open Database"}, "values": {"filled_shells": {"C 2p": {"electrons_per_atom": 3.3, "centre_eV": -6.11, "lower_mark_eV": null, "upper_mark_eV": -3.3}, "H 1s": {"electrons_per_atom": 0.6, "centre_eV": -6.06, "lower_mark_eV": -9.7, "upper_mark_eV": -2.4}, "S 3p": {"electrons_per_atom": 4.1, "centre_eV": -3.05, "lower_mark_eV": -8.4, "upper_mark_eV": -0.4}}, "shares_within_0.3_eV_of_the_valence_band_top_percent": {"S 3p": 92, "C 2p": 3, "H 1s": 3, "the rest": 2}, "shares_within_0.3_eV_of_the_conduction_band_bottom_percent": {"S 3p": 75, "H 1s": 3, "C 2p": 2, "the rest": 21}, "shares_of_the_highest_filled_state_percent": {"S 3p": 93, "C 2p": 3, "H 1s": 2, "the rest": 2}, "shares_of_the_lowest_empty_state_percent": {"S 3p": 73, "H 1s": 3, "C 2p": 2, "the rest": 21}}, "ground_state": {"method": "r²SCAN+rVV10", "program": "our DFT code", "energy_above_hull_meV_per_atom": 104, "magnetic_order": "none"}, "notes_on_the_results": {"notes": ["Part of C 2p lies far down, among the s bands, which pull its lower mark down to −11.0 eV, so that isn't given as a value.", "The remaining notes are on the crystal's structure and ground state.", "Its volume ends 6% smaller than in the measured structure from which it began. The calculation leaves out thermal and zero-point expansion."]}, "run_times": {"this_property": ["Our DFT code, r²SCAN+rVV10 single point with density of states (52 atoms, 45 k-points, 330-point k-mesh for the density of states): 66 s on 16 vCPUs (Intel Xeon)."]}}